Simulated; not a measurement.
{"formula": "MnRhP", "space_group": "P-62m", "property": "Raman spectrum", "method": {"name": "harmonic modes at Γ, from force constants by displacements in r²SCAN", "program": "The DFT code, with our own scripts for the modes and their symmetries", "known_error": "In our tests on 8 metals, half of 23 measured Raman lines were met within 2.1%, but three were 13 to 15% off."}, "notes": ["Only a few kinds of bond are examined in naming a mode's motion, so it may also stretch others.", "The lines' areas aren't calculated.", "Scattering by magnons is left out.", "The k-points can move a metal's low modes far: in our tests a denser mesh raised one by half in one metal, and made a large imaginary one real in another.", "The remaining notes are on the crystal's structure and ground state.", "A real form can lie above another if it is made at high pressure or temperature. DFT can also misrank two forms, as r²SCAN puts rutile above anatase, and hcp Co above bcc.", "r²SCAN can give a metal moments that are too large, or that the real one lacks, and can choose the wrong order.", "r²SCAN's large moments on Mn made several metals' volumes over 5% too large in our tests."], "caution": "Some of these results are doubtful; see the notes after them.", "structure": {"cell": {"a": 6.233, "c": 3.594}, "sites": [["Mn", "3f", 0.4075, 0, 0], ["Rh", "3g", 0.7392, 0, 0.5], ["P", "1a", 0, 0, 0], ["P", "2d", "1/3", "2/3", 0.5]], "relaxed_in": "r²SCAN", "starting_structure": "a calculated one from the Materials Project"}, "values": {"lines_allowed_by_symmetry": 10, "strongest_line_cm-1": null, "strongest_line_percent_of_area": null, "strongest_line_efficiency_1e-9_per_cm_per_sr": null, "total_efficiency_1e-9_per_cm_per_sr": null, "lines": [{"frequency_cm-1": 103, "symmetry": "E″", "kinetic_energy_and_motion": "Rh 99%"}, {"frequency_cm-1": 122, "symmetry": "E′", "kinetic_energy_and_motion": "Mn 86%"}, {"frequency_cm-1": 157, "symmetry": "E′", "kinetic_energy_and_motion": "Rh 84%"}, {"frequency_cm-1": 166, "symmetry": "A1′", "kinetic_energy_and_motion": "Mn 72%, Rh 28%"}, {"frequency_cm-1": 190, "symmetry": "E″", "kinetic_energy_and_motion": "Mn 99%"}, {"frequency_cm-1": 193, "symmetry": "E′", "kinetic_energy_and_motion": "Mn 66%, Rh 24%"}, {"frequency_cm-1": 237, "symmetry": "A1′", "kinetic_energy_and_motion": "Rh 72%, Mn 28%"}, {"frequency_cm-1": 298, "symmetry": "E′", "kinetic_energy_and_motion": "P 80%; stretches Rh–P"}, {"frequency_cm-1": 360, "symmetry": "E′", "kinetic_energy_and_motion": "P 87%; stretches Rh–P"}, {"frequency_cm-1": 376, "symmetry": "E′", "kinetic_energy_and_motion": "P 91%; stretches Rh–P"}], "optical_modes_by_where_symmetry_allows_them": {"Raman": "2A1′ + 2E″", "infrared": "3A2″", "Raman and infrared": "6E′", "neither Raman nor infrared": "A1″ + 2A2′"}}, "ground_state": {"method": "r²SCAN", "program": "dft", "energy_above_hull_meV_per_atom": 7, "magnetic_order": "antiferromagnetic"}, "notes_on_the_results": {"notes": ["In r²SCAN the crystal has no gap, so any laser would be in resonance.", "A separate calculation of its harmonic spectrum, by frozen waves, found no imaginary mode at its own wavevectors.", "The remaining notes are on the crystal's structure and ground state.", "The crystal lies 7 meV per atom above another structure of this formula, one built by analogy with a form of MnCoP, in space group Pnma.", "In its magnetic order, a distortion shifts atoms by up to 0.02 Å, which is averaged out in the structure that is given."]}, "run_times": {"this_property": ["r²SCAN finite-difference Γ-point phonons with their ground state (36 atoms, 256 k-points, spin-polarised): 98 min on 32 vCPUs (AMD EPYC)."]}}